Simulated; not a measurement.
{"formula": "Zr3GaN", "space_group": "Cmcm", "property": "optical response and colour of a metal", "method": {"name": "r²SCAN", "program": "dft", "known_error": "In our tests on 21 metals, its reflectance near 633 nm missed the measured one by 4 percentage points in the median, but by 19 to 28 in copper, TiN and AuAl₂, and in an earlier test by 38 in VN."}, "notes": ["The spectrum is that of independent particles, without local fields or spin–orbit coupling. The free electrons' damping isn't calculated, but taken as 0.1 eV. The transitions between bands are smeared by 0.1 eV, and their lifetimes, which would smooth peaks and dips, are left out.", "A reflectance is a flat surface's at normal incidence, and the colour is that of its mirror reflection in daylight. They and ε are means over polarisations. The film is free-standing and has that mean ε, and the sunlight is AM1.5G. The sphere is far smaller than the wavelength, and a value for a range is a mean over photon energy.", "The lowest plasmon is taken as the first energy at which ε₁ rises through zero with an ε₂ under 2, or under 5 if that zero is sharp. The strongest peak of energy loss can lie far higher. Over 8 eV ε₁ often grazes zero, so the plasmon can be many eV wide, and another zero could have counted. Its energy hasn't been tested against measurement."], "values": {"unscreened_plasma_energy_of_free_electrons_eV": 3.84, "least_unscreened_plasma_energy_over_polarisations_eV": 2.22, "polarisation_of_plasmon_and_onset": "along a", "lowest_plasmon_eV": 16.23, "interband_onset_eV": null, "reflectance_percent": {"450 nm": 45, "550 nm": 46, "633 nm": 50, "650 nm": 50}, "permittivity_at_633_nm": {"ε1": 3.1, "ε2": 18}, "interband_ε2": {"0.5 eV": 29, "0.75 eV": 24, "1 eV": 21, "1.25 eV": 17, "1.5 eV": 20, "2 eV": 18, "3 eV": 12, "5 eV": 8.1}, "colour_CIELAB": {"L*": 74, "a*": 2, "b*": 2, "C*": 3}, "sunlight_absorbed_by_an_opaque_piece_percent": 48, "daylight_through_a_10_nm_film_percent": 28, "width_of_hyperbolic_range_eV": 0.0, "absorption_of_a_small_sphere_in_water_um2_per_um3": {"400 to 700 nm": 16, "700 to 1350 nm": 6.0}, "mean_interband_ε2_from_800_to_2500_nm": 21}, "structure": {"cell": {"a": 3.399, "b": 11.408, "c": 8.849}, "sites": [["Zr", "4c", 0, 0.0509, 0.25], ["Zr", "8f", 0, 0.3729, 0.0471], ["Ga", "4c", 0, 0.7472, 0.25], ["N", "4a", 0, 0, 0]], "relaxed_in": "r²SCAN", "starting_structure": "a calculated one, made by putting other elements into a structure from the Materials Project or the Crystallography Open Database and relaxing it with the learned potential PET-OMat"}, "ground_state": {"method": "r²SCAN", "program": "dft", "energy_above_hull_meV_per_atom": 0, "magnetic_order": "none"}, "notes_on_the_results": {"notes": ["The free electrons' plasma energy is 3.84 eV (5.4 along a, 2.2 along b and 3.2 along c). The plasmon is given for light polarised along a, where the crystal conducts best. That polarisation's ε₁ first rises through zero at 2.13 eV, but with an ε₂ of 12 that is too damped to count as a plasmon. The lowest zero that is sharp, or has little loss, is the plasmon at 16.23 eV.", "For light polarised along a, the ε₂ of the transitions between bands is already over 1 at 0.3 eV, the lowest energy that is looked at, so no onset is given. A clear window, in which it stays under 1 just above the plasmon, is looked for only where the plasmon lies under 5 eV.", "At 633 nm, by axis, ε is −0.86 + 14i along a, 5.5 + 21i along b and 4.6 + 20i along c.", "The absorption of a small sphere of it in water has no strong, clear peak between 0.5 and 5 eV, but rises to 47 μm² per μm³ by 5 eV. The sphere's plasmon needs ε₁ near −3.5 and a small ε₂.", "From 0.48 eV to 2.13 eV, ε₁ is negative for one polarisation and positive for another, and that is the widest of several such stretches. But to count as hyperbolic it has to be larger in size than ε₂ in both, and no such range is 0.05 eV wide. Within that stretch it comes nearest at 1.20 eV, where ε is −7.7 + 13i along a, 7.8 + 21i along b and 10 + 19i along c."]}, "run_times": {"this_property": ["r²SCAN single point with independent-particle optics (10 atoms, 432 k-points, 82 empty bands): 30 min on 4 vCPUs (AMD EPYC)."]}}